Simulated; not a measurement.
{"formula": "Ce3Pr2NdN6", "space_group": "C2/m", "property": "plasma frequency and Fermi velocity", "method": {"name": "r²SCAN", "program": "Our DFT code and BoltzTraP2 26.3.1", "known_error": "In our tests on 28 metals, its plasma frequencies missed the measured ones by 13% in the median and were mostly too high, most of all in the magnets Fe and FeSn, at 1.7 and 2.6 times the measured."}, "notes": ["BoltzTraP2 interpolated the bands from 1057 irreducible k-points. The sums over the Fermi surface are at 300 K, without spin–orbit coupling. The plasma frequency is Drude's, unscreened. All electrons are taken to have one mean free path λ, which isn't calculated. Correlations that make electrons heavier are left out.", "These are the figures of the magnetic order that is given, and can change much with that order.", "Where Ce's 4f states lie at the Fermi level, their correlation can make the real velocity and plasma frequency far lower.", "The remaining notes are on the crystal's structure and ground state.", "Pr and Nd are calculated as trivalent, with their 4f electrons held in the core, so those moments and levels are left out. Their PAW files are pslibrary's, regenerated with an added f projector that was set by agreement with VASP.", "r²SCAN leaves the 4f electron of trivalent Ce at the Fermi level, which can make an insulator a metal. A partly filled 4f shell has several states in r²SCAN, and a calculation can end in one that is up to 0.1 eV per atom above the lowest.", "r²SCAN can give a metal moments that are too large, or that the real one lacks, and can choose the wrong order."], "structure": {"cell": {"a": 6.269, "b": 10.858, "c": 6.278, "beta": 109.43}, "sites": [["Ce", "2a", 0, 0, 0], ["Ce", "4g", 0, 0.3336, 0], ["Pr", "4h", 0, 0.1667, 0.5], ["Nd", "2d", 0, 0.5, 0.5], ["N", "4i", 0.2574, 0, 0.7649], ["N", "8j", 0.2464, 0.1655, 0.2353]], "relaxed_in": "r²SCAN", "starting_structure": "a calculated one from the Alexandria database"}, "values": {"plasma_frequency_eV": 2.36, "rms_fermi_velocity_1e5_m_per_s": 2.63, "resistivity_times_mean_free_path_1e-16_ohm_m2": 27.0, "lowest_plasma_frequency_eV": 1.79, "highest_plasma_frequency_eV": 2.64, "resistivity_times_mean_free_path_along_best_axis_1e-16_ohm_m2": 22.5, "resistivity_times_mean_free_path_along_worst_axis_1e-16_ohm_m2": 42.6}, "ground_state": {"method": "r²SCAN", "program": "our DFT code", "energy_above_hull_meV_per_atom": 0, "magnetic_order_without_the_4f_moments_of_Pr_and_Nd": "antiferromagnetic"}, "notes_on_the_results": {"notes": ["The plasma frequency is 2.64 eV along b, 2.56 at 3° from a and 1.79 at 3° from the normal to the ab plane, with a root mean square of 2.36. On their own k-mesh, these sums have 0.52 states per eV and atom at the Fermi level.", "The resistivity times λ is 22.5 × 10⁻¹⁶ Ω m² along b, 23.2 at 2° from a and 42.6 at 2° from the normal to the ab plane, with a harmonic mean of 27.0."]}, "run_times": {"this_property": ["Our DFT code, r²SCAN single point with band energies, 9 runs (24 atoms, 256 k-points, spin-polarised): from 1.9 min (bands at 60 k-points) to 5.7 min (bands at 320 k-points) on 16 vCPUs (Intel Xeon), summing to 26 min.", "BoltzTraP2, band interpolation and Boltzmann transport, 4 runs (24 atoms, 18 bands): from 5 s (60 irreducible k-points) to 10 s (1,057 irreducible k-points) on 4 vCPUs (AMD EPYC), summing to 27 s.", "Together these used 6.9 vCPU-hours."]}}